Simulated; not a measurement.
{"formula": "MoNi5Cu2", "space_group": "I4/mmm", "property": "orbital make-up of the electronic states", "method": {"name": "r²SCAN, with Löwdin's projections of the states", "program": "our DFT code", "known_error": "In our tests on 61 crystals, our DFT code and VASP agreed within 0.05 eV on a centre and 1 point on a share nine times in ten, but another choice of orbitals often changes a share by 10 to 60% of itself, and typically moves a centre by 0.1 eV, or by 0.3 for an early metal's d and 0.7 for a metal's p."}, "notes": ["Our DFT code projects the states on free atoms' orbitals, made orthogonal by Löwdin's method, and our own script averages over energy, so counts and shares are approximate.", "A shell's centre is the mean energy of the middle 80% of its filled states, over all its element's atoms, and its marks are the means around their 10% and 90% points. Its count includes its share of the bonds, so a formally empty shell has one too.", "Energies are from the Fermi level, and states are counted down to −12 eV, or −17 for Mo 4d. A shell may have gaps between its marks, so its centre is a mean and needn't be a level. Weight in a distant band can pull a mark far out, and the centre too.", "Densities of states are of both spins, and are converged to about 5%, except beside narrow peaks and in dips. Those at the Fermi level are averaged over about 0.1 eV, so beside a steep edge they take in its tail.", "The rest of the states lies in shells that aren't named, such as most elements' outer s, or in no orbital, as between the atoms. Most metals' empty p shells aren't projected on, so their neighbours' counts and shares take in part of that weight."], "structure": {"cell": {"a": 3.592, "c": 13.963}, "sites": [["Mo", "2a", 0, 0, 0], ["Ni", "2b", 0, 0, 0.5], ["Ni", "8g", 0, 0.5, 0.1243], ["Cu", "4e", 0, 0, 0.2523]], "relaxed_in": "r²SCAN", "starting_structure": "a calculated one from the Alexandria database"}, "values": {"filled_shells": {"Mo 4d": {"electrons_per_atom": 5.4, "centre_eV": -3.72, "lower_mark_eV": -5.5, "upper_mark_eV": -1.1}, "Ni 3d": {"electrons_per_atom": 8.8, "centre_eV": -2.13, "lower_mark_eV": -4.2, "upper_mark_eV": -0.7}, "Cu 3d": {"electrons_per_atom": 9.8, "centre_eV": -2.84, "lower_mark_eV": -4.3, "upper_mark_eV": -1.2}}, "states_at_the_fermi_level_per_eV_per_atom": 0.95, "mean_states_per_eV_per_atom_in_ranges_from_the_fermi_level": {"−1.5 to 0 eV": 1.63, "−0.3 to 0 eV": 0.64, "0 to 0.3 eV": 0.79, "0 to 1.5 eV": 0.68}, "shares_at_the_fermi_level_percent": {"Ni 3d": 54, "Mo 4d": 20, "Cu 3d": 8, "the rest": 18}, "states_at_the_fermi_level_per_eV_per_atom_of_its_element": {"Mo 4d": 1.5, "Ni 3d": 0.82, "Cu 3d": 0.29}}, "ground_state": {"method": "r²SCAN", "program": "our DFT code", "energy_above_hull_meV_per_atom": 36, "magnetic_order": "none"}, "notes_on_the_results": {"notes": ["Within 1.5 eV of the Fermi level the density of states, per eV and atom and averaged over about 0.1 eV, is highest (2.35) at −1.20 eV. Within 1.5 eV of the Fermi level it is lowest (0.31) at +1.40 eV."]}, "run_times": {"this_property": ["Our DFT code, r²SCAN single point with density of states (8 atoms, 10×10×10 k-mesh, 19×19×19 k-mesh for the density of states): 26 s on 16 vCPUs (AMD EPYC)."]}}